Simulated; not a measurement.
{"material": "amorphous SiO₂/largely crystalline HfO₂ with an oxide layer of 75% Ge and 25% Gd", "family": "dipole layers between amorphous silica and largely crystalline hafnia", "design": {"dopant": "Gd", "codopant": "Ge", "share": 75}, "added_cations_1e14_per_cm2": {"Gd": 1.81, "Ge": 5.44}, "method": "Learned potentials made this structure. NEP89 quenched the two films, and PET-MAD relaxed them, and then, with every mass set to 25 u, melted the middle of the stack at 5000 K, held it at 3200 K for 4.5 ps, cooled it to 1400 K in 9 ps and then to 100 K, and relaxed it. r²SCAN in VASP at 420 eV (PAW, Γ point, dipole correction) then relaxed it for up to 12 steps, towards 0.12 eV/Å. Atoms tagged 0 stayed where the potentials put them, and those tagged 2 moved as one body. A threshold shift is the vacuum step of a blank, which is the same stack with a layer of HfO₂, less this stack's. The learned potential is poor for open 4f shells, so it melted Y in place of Gd, and only the DFT relaxation tells the two apart. There Gd is trivalent, with its 4f electrons held in the core, so their levels are left out of the gap. Our DFT code has no PAW file of Eu, Gd or Yb with 4f in the core, so VASP calculated these cells. The undoped ones are our DFT code's.", "check_against_measurements": "This method missed its check: for six elements, differences between mean shifts were 0.32 V off, where 0.25 was allowed and predicting no change gives 0.44. That supports a large change's direction, and not its size. The other quantities are unchecked. Measured with Gd alone, in other stacks: about −0.35 V from a cap of unknown dose, though +0.11 V without the gate's silicon overlayer (Caraveo-Frescas et al., Applied Physics Letters, 2012). No measured shift was compared for Ge.", "limits": "There is no silicon channel, gate metal or fixed charge, and the layer was put at the interface by hand. The potentials have no explicit long-range electrostatics. PET-MAD's energies favour large dipoles more than r²SCAN's do, so it probably exaggerates differences between layers. The slab's free faces can set its gap. The melt's height is fixed by an assumed volume for each oxide, which the added thickness mostly repeats.", "note": "This is one small glass. Its step scatters from glass to glass by 0.6 to 1.2 V, depending on the layer, so only the mean of many is a prediction. A state's shares are of its weight inside VASP's PAW spheres, and another division would give other shares.", "zero_of_the_shifts": "The blank only adds HfO₂ to HfO₂, which should shift nothing, yet its vacuum step lies 0.26 ± 0.05 V from that of the stack with no layer, for an unknown cause. So the zero of these shifts is unsure by about that much, and those from the blank were mostly more negative than the measured ones. This layer's mean shift is negative from the blank and positive from the stack with no layer, so the calculation doesn't show which way it moves a threshold.", "threshold_shift_of_all_cells_V": {"mean": -0.176, "standard_error": 0.08, "cells": 125, "mean_from_the_stack_with_no_layer": 0.092}, "r2SCAN": {"vacuum_step_hafnia_less_silica_eV": -1.052, "slab_gap_eV": 4.257, "highest_filled_state_shares": {"O": 0.94, "Si": 0.0, "Hf": 0.06, "Ge": 0.0, "Gd": 0.0}, "lowest_empty_state_shares": {"O": 0.48, "Si": 0.1, "Hf": 0.04, "Ge": 0.32, "Gd": 0.06}, "threshold_shift_V": -0.507, "largest_force_left_eV_per_angstrom": 0.055, "dopants": {"Gd": {"effective_coordination_number": 4.59, "oxygen_bond_angstrom": 2.263, "share_of_its_oxygens_on_Si": 0.25, "share_of_its_oxygens_on_Hf": 0.5}, "Ge": {"effective_coordination_number": 4.14, "oxygen_bond_angstrom": 1.771, "share_of_its_oxygens_on_Si": 0.39, "share_of_its_oxygens_on_Hf": 0.52}}, "Si_O_Si_bridges": 43, "oxygens_on_one_Si": 11, "O_O_bonds": 0}, "structure_from_the_learned_potentials": {"cell_angstrom": [10.5, 10.5, 29.0], "elements": "O O Si O O O O Si Si O O Si O O O Si O O Si Si Si O O Si O O O Si O O Si Si O O O O O Si Si O O O Si Si O O Si O O Si O O O O O O O O O Si O Si Si O O O O Si Si O O Si O Hf O Hf O Hf Hf O O Hf Hf O O O O Hf O O O O O O O Hf O Hf O Hf O Hf O O Hf O O Hf O O O Hf O Hf O O O O O Hf O O O Hf O O O O Hf Hf O Hf Hf Hf O O O Hf O O O O O Hf O O O O O O Ge Gd O O O O O O O O Ge Ge O Gd Ge Ge Ge", "tags": "01110100010100111001001000001100110001001010111011101010000110101111011111221112112122221122211211111212211122222222111112111212122112122221122211111111111111111111111", "positions_angstrom": [[2.293, 9.936, 7.184], [7.592, 0.681, 10.285], [3.942, 6.244, 11.633], [8.2, 4.42, 18.198], [10.026, 10.475, 7.389], [6.671, 7.392, 13.264], [7.614, 9.796, 6.081], [3.198, 8.731, 6.59], [0.568, 2.601, 8.657], [4.318, 9.84, 12.695], [9.346, 1.275, 5.292], [3.537, 10.126, 11.306], [1.461, 1.271, 8.665], [9.196, 4.045, 5.424], [6.08, 2.762, 12.058], [6.258, 6.098, 9.834], [9.191, 7.109, 12.961], [6.15, 9.936, 8.236], [1.002, 10.329, 8.084], [7.486, 3.294, 12.734], [3.392, 6.002, 7.466], [3.493, 7.612, 7.743], [8.115, 1.95, 18.093], [0.441, 7.893, 5.79], [5.853, 1.203, 6.274], [0.282, 7.858, 7.431], [1.754, 5.787, 7.533], [6.083, 5.442, 6.732], [7.521, 6.626, 10.798], [4.758, 0.267, 10.365], [0.398, 6.431, 8.242], [9.341, 2.633, 6.213], [6.14, 4.507, 10.146], [3.844, 3.2, 10.53], [2.081, 8.043, 5.518], [0.166, 2.857, 7.115], [4.703, 9.292, 6.108], [2.932, 4.293, 9.729], [6.062, 10.117, 6.62], [10.09, 9.16, 5.208], [4.733, 4.978, 12.284], [6.029, 2.026, 8.735], [2.998, 7.072, 14.495], [9.2, 10.286, 5.984], [0.73, 9.457, 9.392], [1.453, 3.765, 9.351], [0.754, 0.64, 12.676], [9.614, 5.577, 7.646], [10.048, 0.684, 11.577], [5.178, 3.798, 11.25], [9.708, 2.284, 9.498], [6.267, 6.156, 8.175], [2.752, 5.568, 10.732], [4.55, 5.86, 6.265], [2.168, 0.431, 11.831], [10.116, 6.56, 5.278], [7.469, 5.895, 5.958], [5.995, 3.833, 6.736], [8.076, 2.392, 7.193], [6.125, 0.562, 9.471], [2.955, 8.797, 10.499], [9.087, 5.544, 6.069], [8.948, 1.548, 10.727], [3.85, 4.76, 8.436], [0.77, 8.379, 11.721], [3.331, 7.103, 12.836], [4.979, 6.878, 10.516], [1.388, 8.323, 10.281], [6.465, 2.39, 7.218], [8.622, 2.756, 11.753], [0.777, 6.884, 9.728], [7.756, 6.495, 12.437], [6.408, 4.474, 20.134], [8.165, 0.574, 19.606], [4.681, 0.355, 21.782], [8.173, 1.617, 23.361], [1.172, 9.768, 17.985], [1.103, 5.77, 19.65], [6.453, 3.155, 18.497], [6.419, 2.768, 23.79], [4.694, 7.302, 17.987], [6.471, 8.423, 18.207], [9.919, 4.203, 22.259], [0.188, 9.839, 13.708], [4.68, 5.605, 21.777], [9.926, 0.326, 23.735], [1.17, 0.36, 21.778], [4.675, 6.864, 23.358], [4.98, 4.709, 17.972], [1.004, 7.104, 18.012], [9.929, 8.018, 23.788], [8.177, 8.333, 21.975], [4.678, 8.332, 21.97], [6.397, 9.685, 20.028], [2.774, 10.416, 15.221], [4.674, 1.617, 23.361], [6.469, 1.67, 19.933], [4.738, 5.909, 19.578], [9.897, 9.624, 20.095], [4.622, 4.432, 15.923], [2.928, 9.787, 20.069], [1.171, 1.618, 23.36], [3.139, 5.503, 14.93], [1.17, 3.084, 21.968], [1.172, 6.868, 23.355], [2.065, 1.873, 19.102], [6.032, 2.858, 16.491], [9.82, 3.127, 18.349], [6.43, 0.327, 23.733], [4.673, 3.079, 21.966], [2.923, 5.575, 23.72], [9.926, 9.455, 22.262], [8.169, 5.61, 21.778], [2.922, 4.198, 22.256], [8.171, 3.084, 21.97], [1.165, 5.608, 21.775], [6.428, 7.008, 19.803], [3.04, 4.425, 19.993], [8.204, 9.723, 18.122], [9.77, 8.382, 18.377], [0.252, 5.407, 15.828], [2.923, 8.015, 23.786], [4.46, 2.333, 18.782], [4.748, 0.51, 19.662], [9.91, 4.427, 20.13], [6.424, 5.575, 23.734], [9.92, 6.956, 19.901], [6.423, 8.017, 23.792], [3.016, 8.393, 18.221], [6.429, 9.45, 22.264], [8.181, 0.36, 21.78], [1.09, 0.362, 19.706], [8.166, 5.83, 19.647], [6.422, 4.202, 22.261], [0.191, 2.182, 16.688], [9.921, 2.769, 23.788], [2.923, 0.326, 23.729], [8.175, 6.865, 23.362], [2.922, 2.767, 23.786], [2.883, 6.993, 19.707], [9.969, 1.655, 19.732], [1.176, 8.335, 21.964], [9.92, 5.576, 23.73], [2.926, 9.451, 22.261], [4.613, 9.792, 18.073], [2.506, 7.642, 16.14], [7.48, 2.522, 14.166], [4.418, 8.152, 14.767], [1.176, 4.264, 18.291], [2.988, 3.389, 16.754], [6.138, 7.413, 14.948], [1.27, 3.575, 15.406], [5.666, 0.338, 14.906], [7.673, 4.912, 12.842], [1.25, 7.269, 14.214], [6.71, 8.449, 16.16], [10.215, 8.44, 16.206], [4.583, 3.041, 14.43], [5.957, 5.775, 15.394], [8.188, 7.188, 18.081], [5.941, 2.069, 14.917], [0.782, 7.012, 16.168], [0.867, 1.741, 13.863], [0.737, 0.12, 15.848], [4.217, 9.979, 14.427], [0.068, 8.116, 13.22], [2.886, 3.293, 18.541]]}, "structure_after_r2SCAN": {"cell_angstrom": [10.5, 10.5, 29.0], "elements": "O O Si O O O O Si Si O O Si O O O Si O O Si Si Si O O Si O O O Si O O Si Si O O O O O Si Si O O O Si Si O O Si O O Si O O O O O O O O O Si O Si Si O O O O Si Si O O Si O Hf O Hf O Hf Hf O O Hf Hf O O O O Hf O O O O O O O Hf O Hf O Hf O Hf O O Hf O O Hf O O O Hf O Hf O O O O O Hf O O O Hf O O O O Hf Hf O Hf Hf Hf O O O Hf O O O O O Hf O O O O O O Ge Gd O O O O O O O O Ge Ge O Gd Ge Ge Ge", "tags": "01110100010100111001001000001100110001001010111011101010000110101111011111221112112122221122211211111212211122222222111112111212122112122221122211111111111111111111111", "positions_angstrom": [[2.293, 9.936, 7.184], [7.629, 0.615, 10.232], [3.982, 6.116, 11.617], [8.207, 3.957, 18.031], [10.026, 10.475, 7.389], [6.76, 7.187, 13.226], [7.614, 9.796, 6.081], [3.198, 8.731, 6.59], [0.568, 2.601, 8.657], [4.385, 9.592, 12.619], [9.346, 1.275, 5.292], [3.607, 9.994, 11.261], [1.461, 1.271, 8.665], [9.196, 4.045, 5.424], [6.132, 2.612, 11.911], [6.28, 6.015, 9.816], [9.289, 6.864, 12.786], [6.15, 9.936, 8.236], [1.002, 10.329, 8.084], [7.514, 3.106, 12.661], [3.392, 6.002, 7.466], [3.493, 7.612, 7.743], [8.113, 1.483, 17.968], [0.441, 7.893, 5.79], [5.853, 1.203, 6.274], [0.282, 7.858, 7.431], [1.754, 5.787, 7.533], [6.083, 5.442, 6.732], [7.568, 6.49, 10.742], [4.805, 0.23, 10.371], [0.398, 6.431, 8.242], [9.341, 2.633, 6.213], [6.149, 4.42, 10.067], [3.843, 3.114, 10.452], [2.081, 8.043, 5.518], [0.166, 2.857, 7.115], [4.703, 9.292, 6.108], [2.935, 4.244, 9.706], [6.062, 10.117, 6.62], [10.09, 9.16, 5.208], [4.768, 4.824, 12.224], [6.029, 2.026, 8.735], [3.03, 6.798, 14.465], [9.2, 10.286, 5.984], [0.775, 9.425, 9.384], [1.441, 3.767, 9.336], [0.782, 0.405, 12.588], [9.614, 5.577, 7.646], [10.1, 0.495, 11.464], [5.205, 3.67, 11.16], [9.718, 2.243, 9.482], [6.267, 6.156, 8.175], [2.762, 5.495, 10.725], [4.55, 5.86, 6.265], [2.23, 0.266, 11.791], [10.116, 6.56, 5.278], [7.469, 5.895, 5.958], [5.995, 3.833, 6.736], [8.076, 2.392, 7.193], [6.147, 0.551, 9.467], [3.043, 8.708, 10.379], [9.087, 5.544, 6.069], [9.006, 1.425, 10.687], [3.85, 4.76, 8.436], [0.979, 8.269, 11.728], [3.361, 6.938, 12.826], [5.017, 6.783, 10.528], [1.463, 8.272, 10.234], [6.465, 2.39, 7.218], [8.716, 2.596, 11.754], [0.782, 6.85, 9.724], [7.815, 6.297, 12.363], [6.426, 3.973, 19.981], [8.173, 0.098, 19.465], [4.687, -0.174, 21.604], [8.179, 1.088, 23.183], [1.186, 9.271, 17.87], [1.105, 5.273, 19.485], [6.461, 2.685, 18.354], [6.425, 2.239, 23.612], [4.702, 6.859, 17.89], [6.479, 7.95, 18.131], [9.925, 3.673, 22.08], [0.171, 9.608, 13.617], [4.686, 5.075, 21.598], [9.932, -0.203, 23.557], [1.175, -0.169, 21.599], [4.681, 6.335, 23.18], [5.022, 4.286, 17.838], [0.985, 6.606, 17.863], [9.934, 7.488, 23.61], [8.182, 7.804, 21.796], [4.684, 7.802, 21.791], [6.38, 9.201, 19.878], [2.784, 10.094, 15.086], [4.68, 1.088, 23.183], [6.465, 1.165, 19.766], [4.737, 5.436, 19.445], [9.925, 9.121, 19.952], [4.651, 4.092, 15.81], [2.931, 9.256, 19.923], [1.176, 1.088, 23.181], [3.19, 5.217, 14.861], [1.176, 2.555, 21.79], [1.178, 6.338, 23.176], [2.177, 1.321, 18.971], [6.074, 2.531, 16.346], [9.799, 2.658, 18.204], [6.435, -0.203, 23.554], [4.679, 2.549, 21.788], [2.928, 5.046, 23.542], [9.932, 8.925, 22.083], [8.174, 5.081, 21.599], [2.927, 3.668, 22.077], [8.176, 2.554, 21.792], [1.17, 5.079, 21.596], [6.434, 6.508, 19.685], [3.057, 3.92, 19.836], [8.225, 9.242, 18.026], [9.765, 7.887, 18.255], [0.24, 5.028, 15.649], [2.929, 7.486, 23.608], [4.508, 1.874, 18.597], [4.732, 0.055, 19.503], [9.906, 3.915, 19.965], [6.43, 5.046, 23.556], [9.924, 6.442, 19.75], [6.429, 7.487, 23.613], [3.027, 7.941, 18.13], [6.434, 8.921, 22.085], [8.187, -0.17, 21.601], [1.101, -0.132, 19.561], [8.165, 5.334, 19.494], [6.428, 3.672, 22.082], [0.193, 1.769, 16.564], [9.926, 2.239, 23.61], [2.929, -0.204, 23.55], [8.18, 6.335, 23.184], [2.928, 2.237, 23.608], [2.868, 6.474, 19.554], [10.005, 1.145, 19.528], [1.181, 7.805, 21.786], [9.925, 5.047, 23.552], [2.932, 8.921, 22.083], [4.591, 9.341, 17.937], [2.499, 7.333, 16.061], [7.486, 2.26, 14.044], [4.47, 7.853, 14.747], [1.18, 3.746, 18.154], [3.044, 2.991, 16.608], [6.185, 7.092, 14.89], [1.294, 3.201, 15.256], [5.724, 0.014, 14.828], [7.701, 4.72, 12.771], [1.272, 6.98, 14.128], [6.757, 8.108, 16.113], [10.175, 8.025, 16.099], [4.605, 2.723, 14.289], [5.98, 5.443, 15.277], [8.174, 6.716, 17.966], [5.965, 1.748, 14.784], [0.77, 6.623, 16.021], [0.878, 1.506, 13.757], [0.743, -0.271, 15.784], [4.264, 9.66, 14.358], [0.131, 7.881, 13.132], [2.909, 2.797, 18.383]]}, "run_times": ["melt and quench of 2 cells with the learned potential PET-MAD, 64 runs (167 atoms): 2,115 to 6,260 s each on 4 vCPUs (AMD EPYC, Intel Xeon).", "r²SCAN relaxation in VASP, 127 runs (167 atoms): 898 to 16,058 s each on 16 vCPUs (AMD EPYC, Intel Xeon).", "HSE06 single point in VASP, 4 runs (167 atoms): 1,691 to 2,529 s each on 16 vCPUs (AMD EPYC).", "r²SCAN relaxation in VASP, with no result as it passed its time limit: 24,004 s on 16 vCPUs (AMD EPYC)."]}